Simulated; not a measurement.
{"formula": "SrAg2F8", "space_group": "I422", "property": "pair of antisites", "of": {"defect": "Ag and Sr on each other's sites", "charge": 0}, "method": {"name": "r²SCAN supercell, relaxed in a fixed cell", "program": "dft", "known_error": "It wasn't checked against measurement; in our tests larger cells changed it by up to 0.52 eV, and may change it by more where the two atoms aren't neighbours or leave their sites."}, "notes": ["Two nearby atoms of unlike elements, from among Ag and Sr, were exchanged in a supercell of 66 atoms that repeats every 10.5 Å, and all atoms were relaxed in the fixed cell.", "Only the neutral defect was calculated, though in a crystal with a gap a charged one may cost less.", "The remaining notes are on the crystal's structure and ground state.", "In our tests on oxides and fluorides of Cu or Ag that is beyond divalent, the gap in r²SCAN was typically 45 to 65% narrower than HSE06's, which may itself be too wide."], "values": {"energy_to_exchange_two_nearby_atoms_eV": 2.97}, "structure": {"cell": {"a": 5.582, "c": 11.26}, "sites": [["Ag", "4d", 0, 0.5, 0.25], ["Sr", "2a", 0, 0, 0], ["F", "16k", 0.1703, 0.3194, 0.8684]], "relaxed_in": "r²SCAN", "starting_structure": "a calculated one, made by putting other elements into a structure from the Materials Project or the Crystallography Open Database and relaxing it with the learned potential PET-OMat"}, "ground_state": {"method": "r²SCAN", "program": "dft", "energy_above_hull_meV_per_atom": 0, "magnetic_order": "none"}, "notes_on_the_results": {"notes": ["The pair is Ag–Sr (3.96 Å), whose exchange takes 2.97 eV.", "The mean distance to the atoms that were nearest to each site goes from 1.92 to 2.37 Å with Sr on Ag's site (4 F, which end at 2.26 to 2.57 Å) and from 2.51 to 2.38 Å with Ag on Sr's site (8 F, which end at 1.89 to 3.53 Å). Those atoms are each site's nearest before the swap, and needn't be so afterwards. The distances that shorten by 0.4 Å or more, to under 3.6 Å, are 2 Ag–F from 2.51 to 1.94 Å, 2 Ag–F from 2.89 to 2.44 Å, 3 F–F from 3.19 to 2.72 Å, 3 F–F from 3.52 to 2.96 Å, 1 F–F from 4.04 to 3.06 Å, 2 F–F from 3.58 to 3.08 Å and 9 more, which may include new bonds. In all, 4 F move by 0.6 to 1.1 Å.", "The crystal's gap in r²SCAN is 1.98 eV, and the swap leaves 2.0 electrons in it, about 0.5 eV above the valence band, and 2.0 empty states in it, about 0.6 eV above the valence band, and 2.0 empty states in it, about 1.5 eV above the valence band. Further empty levels lie down to about 0.2 eV under the conduction band, and further filled levels lie up to about 0.3 eV above the valence band.", "A learned potential (PET-OMat) gave DFT its first guess, and found no other low minimum by pushing the atoms around this pair, leaving aside any in which it goes back."]}, "run_times": {"this_property": ["The learned potential PET-OMat, relaxations of a supercell with an antisite pair (66 atoms, 1 defect position): 1.8 min on 16 vCPUs (AMD EPYC).", "r²SCAN relaxation in a fixed cell, 2 runs (66 atoms, 8 k-points): 46 s (6 steps) and 61 s (7 steps) on 16 vCPUs (AMD EPYC).", "r²SCAN single point, 3 runs (66 atoms): from 50 s (8 k-points, spin-polarised) to 62 s (3×3×3 k-mesh) on 16 vCPUs, summing to 2.9 min.", "r²SCAN single point, 2 runs (11 atoms): 11 s (48 k-points) and 22 s (162 k-points) on 4 vCPUs (Intel Xeon).", "Together these used 1.7 vCPU-hours.", "Its runs, timed or not, include those on the perfect crystal."]}}